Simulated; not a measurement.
{"property": "capture of carriers at a defect's level", "host": "Hf₀.₅Zr₀.₅O₂ in hafnia's polar orthorhombic form, with Hf and Zr in alternate (001) planes", "formula": "HfZrO4", "space_group": "Pc", "defect": "Mn on a site of Hf", "symbol": "Mn_Hf", "level": "(0/-1)", "series": ["Capture at the levels of Mn_Hf in Hf₀.₅Zr₀.₅O₂ in hafnia's polar orthorhombic form, with Hf and Zr in alternate (001) planes", "Capture at the (0/-1) level of Mn_Hf in Hf₀.₅Zr₀.₅O₂ in hafnia's polar orthorhombic form, with Hf and Zr in alternate (001) planes, alone and with a neighbouring defect", "Capture at the (0/-1) level of defects on a site of Hf in Hf₀.₅Zr₀.₅O₂ in hafnia's polar orthorhombic form, with Hf and Zr in alternate (001) planes", "Capture at the (0/-1) level of Mn on a cation's site, in several hosts"], "method": "Every value is calculated by DFT, and not measured, in our plane-wave PAW DFT code. Each is under its method's name: the screened hybrid HSE06; DD-r²SCAN, which is r²SCAN with a share of 1/ε∞ = 0.205 of unscreened exact exchange; the middle-range hybrid HISS; or plain r²SCAN, whose gap is too narrow. The cell has 144 sites, on r²SCAN's lattice, with one mean-value k-point and smooth cutoffs centred on 510 eV (HSE06 and HISS) and 540 eV (DD-r²SCAN and r²SCAN). Each charge's start came from a search of many sites, shapes and spins in r²SCAN and HSE06. HSE06 relaxed those starts. To find two states that a downhill path joins, one charge's structure is then given the other charge and relaxed. Each method relaxed both states at those spins, and followed each along the line through the minima, with closed shells kept unpolarised. Lower electronic states were searched for at both minima's structures, and not at the other points. The points take a looser SCF tolerance than the default, which moved a test's energy by under 0.2 meV. Where the carrier leaves its orbital on the defect, the difference of the two curves is extended as a straight line. Levels have Kumagai and Oba's correction (Phys. Rev. B 89, 195205), and count from that method's own band edges. The ions beyond the cell are added, as a second vibration that a point charge displaces, to the relaxation energies, Huang–Rhys factors, light, barriers and cross-sections. Cross-sections follow Alkauskas, Yan and Van de Walle (Phys. Rev. B 90, 075202), on each method's anharmonic curves. All take HSE06's electron–phonon coupling with the bands within 26 meV of the edge, uncorrected for the cell's charge, and a point charge's Sommerfeld factor at HSE06's harmonic mean mass. That analysis is by our own code. There is no spin–orbit coupling, dispersion term, vibrational entropy or narrowing of the gap by vibrations.", "lab_check": {"result": "This kind missed most of the marks that were set before it was compared with measurements. Only its levels passed. The figures are HSE06's, mostly for Si, Ge and GaN, and no gate oxide or silicon nitride was checked.", "levels": "Passed in HSE06 and DD-r²SCAN, and missed in the other two. 55 of 57 were found, and missed by 0.13 eV on average (10% of the gap), and by up to 0.67. DD-r²SCAN's missed by 0.13, HISS's by 0.18 and r²SCAN's by 0.28. Differences within a host missed by 0.14 eV, which is 90% of their mean size, though those over 0.2 eV had the right sign in 93% of pairs. The only three in oxides (Ga₂O₃ and ZnO) were all about 0.4 eV too shallow (34 to 71% of their depth). HSE06's gaps of GaN and AlN are 8% too narrow, and the other hybrids' 5 to 16% too wide. Oxides' gaps may be further off.", "relaxation_energies": "Missed. 20 were too large by 0.17 eV on average (53% of the measured mean), as an offset and not a factor, and the other hybrids' were larger still. In GaN about 0.07 eV of that comes from how the measured ones are defined. Changes within a host were good to 28%, and those over 0.1 eV had the right sign in 96% of pairs. Ten phonon energies were 37% too low, largely as they leave out the ions beyond the cell.", "light": "Missed. All 16 energies were too low, by 0.45 eV on average (17%; DD-r²SCAN's missed by 12% and HISS's by 11%) and by up to 1.3 in ZnO, though changes over 0.2 eV within a host all had the right sign. Ten widths in GaN were within 11% on average, but their order was unreliable.", "cross_sections": "Missed badly. 30 of 44 got a value. The 16 that release under three times their relaxation energy were off by a median factor of 10, and by up to 10⁵. The other 14 were off by a median factor of about 6,000, and by up to 10¹⁰ or more, nearly all too low, as were all 7 at attractive centres.", "barriers": "Missed. The cross-sections' own had a value for only 11, which missed by 0.02 eV on average, or as much as their size. Of the 16 classical barriers on the curves, 8 were under 0.1 eV, and the rest were 0.12 to 2.3 eV. So a high barrier or a small cross-section here doesn't show that the real capture is slow."}, "known_error": "A random sample, of 69 levels of 25 defects, was repeated in HSE06 in a cell about twice as large, at one k-point. In gaps over 2 eV the levels moved by 0.3% of the gap on average, the relaxation energies by 1.5% of their mean and the barriers by 5% of theirs. In narrower gaps those were 1.3%, 7% and 27%, the last mostly in a few cases. Cross-sections typically moved under twofold, but at worst by over 10⁵ (in Ge). By the later, fuller set of those repeats, about one in nine distances between the minima, and one in seven Huang–Rhys factors, moved by 10% or more. Searching 26 crossings in all coordinates changed their barriers by about 20% of their mean, and lowered 5 by over 0.1 eV. In a small cell, VASP's HSE06 repeated 172 sums of the two relaxation energies to 0.3% of their mean in the wider gaps, and to 0.5% in the narrower. In one more it ended in another electronic state, and was 55% higher. A barrier that rests on an extended curve is rough. Searching 47 defects again, with three times the random moves, found a state that was over 0.1 eV lower at 5 of their 154 stable charges (3%), all in oxides.", "definitions": "Q is the mass-weighted distance along the straight line from the higher charge's minimum (x = 0) to the lower's (x = 1). A charge's relaxation energy is its energy at the other's structure above its own minimum. Its phonon energy is from the cell's curvature along Q about that minimum, and its Huang–Rhys factor counts the phonons in its relaxation. A barrier on the curves is the least classical energy at which the two states meet, with the carrier at its band's edge. Tunnelling or a crossing off the line can make a real activation energy far lower, and a repulsive centre's field adds to it. Marcus's is (released − λ)²/4λ, for the mean relaxation energy λ, where the two are within twofold. A capture is inverted if it releases more than the final charge's relaxation energy. Light's energies are vertical ones, between the level and that band's edge. They're given where they lie in the gap and both charges keep the carrier on the defect, and don't show that it glows. A width is at half height, for a Gaussian. It takes one vibration along the line for all those in the cell, and so is narrower than they would give wherever soft and stiff ones both take part. A cross-section is for direct capture by many phonons alone, into one final structure, and is the coefficient over √(3kT/m), with the density-of-states mass. It leaves out capture through excited or hydrogen-like states, other vibrations, Auger capture and light, so a real one can be far larger. The carrier is taken to be in its band, though many oxides trap holes by themselves. A host's atom between the sites, with an empty site beside it, has sometimes just swung aside by about 1 Å, with its bonds whole. A small v is a vacancy.", "notes_with_values_in_HSE06_unless_they_name_another_method": ["In this host HSE06 traps a hole with no defect, about 0.35 eV from its band's edge. So a defect binds one only by as much as its level is deeper than that."], "band_gap_eV": {"HSE06": 5.62, "DD-r²SCAN": 6.33, "HISS": 6.49, "r²SCAN": 4.47}, "level_above_valence_band_eV": {"HSE06": 1.81, "DD-r²SCAN": 2.08, "HISS": 1.99, "r²SCAN": 1.62}, "distance_between_the_minima_u½Å": {"HSE06": 2.88, "DD-r²SCAN": 2.88, "HISS": 2.9, "r²SCAN": 2.8}, "longest_move_of_an_atom_Å": {"HSE06": 0.35, "DD-r²SCAN": 0.35, "HISS": 0.35, "r²SCAN": 0.34}, "part_of_each_relaxation_energy_from_ions_beyond_the_cell_eV": 0.29, "states": [{"charge": 0, "net_spin_μB": 3, "structure_in_HSE06": "One Mn lies 0.33 Å from a 7-fold site of Hf, with 6 O at 1.85 to 2.06 Å.", "relaxation_energy_eV": {"HSE06": 1.3, "DD-r²SCAN": 1.31, "HISS": 1.39, "r²SCAN": 1.2}, "phonon_energy_meV": {"HSE06": 39, "DD-r²SCAN": 39, "HISS": 40, "r²SCAN": 38}, "Huang_Rhys_factor": {"HSE06": 29.0, "DD-r²SCAN": 30.0, "HISS": 31.0, "r²SCAN": 27.0}}, {"charge": -1, "net_spin_μB": 4, "structure_in_HSE06": "One Mn lies on a 7-fold site of Hf, with 6 O at 1.93 to 2.44 Å.", "relaxation_energy_eV": {"HSE06": 1.58, "DD-r²SCAN": 1.61, "HISS": 1.71, "r²SCAN": 1.42}, "phonon_energy_meV": {"HSE06": 33, "DD-r²SCAN": 34, "HISS": 35, "r²SCAN": 32}, "Huang_Rhys_factor": {"HSE06": 42.0, "DD-r²SCAN": 43.0, "HISS": 45.0, "r²SCAN": 39.0}}], "electron_capture": {"reaction": "Mn_Hf(0) + e⁻ → Mn_Hf(-1)", "centre": "neutral", "energy_released_eV": {"HSE06": 3.81, "DD-r²SCAN": 4.25, "HISS": 4.5, "r²SCAN": 2.85}, "barrier_rests_on_an_extended_curve_in": "HSE06, DD-r²SCAN, HISS and r²SCAN", "Marcus's_barrier_eV": {"HSE06": 0.98, "DD-r²SCAN": 1.32, "HISS": 1.41, "r²SCAN": 0.46}, "emitted_light_eV": {"HSE06": 2.23, "DD-r²SCAN": 2.63, "HISS": 2.79, "r²SCAN": 1.43}, "its_width_at_0_K_eV": {"HSE06": 0.65, "DD-r²SCAN": 0.66, "HISS": 0.69, "r²SCAN": 0.61}, "absorbed_light_that_frees_the_carrier_eV": {"HSE06": 5.11, "DD-r²SCAN": 5.56, "HISS": 5.89, "r²SCAN": 4.05}, "direct_multiphonon_cross_section_at_300_K_cm²": {"HSE06": 5.3e-24, "DD-r²SCAN": "under 1e-24", "HISS": "under 1e-24", "r²SCAN": 7.3e-20}, "in_HSE06": {"coupling_eV_per_u½Å": 0.0063, "coupling_taken_at": "Mn_Hf(-1)", "Sommerfeld_factor_at_300_K": 1.0, "coefficient_at_300_K_cm³_per_s": 4.6e-17, "cross_section_cm²": {"150 K": "under 1e-24", "450 K": 8.6e-23}, "its_activation_energy_near_300_K_eV": 0.15}}, "hole_capture": {"reaction": "Mn_Hf(-1) + h⁺ → Mn_Hf(0)", "centre": "attractive", "energy_released_eV": {"HSE06": 1.81, "DD-r²SCAN": 2.08, "HISS": 1.99, "r²SCAN": 1.62}, "barrier_on_the_curves_eV": {"HSE06": 0.08, "r²SCAN": 0.06}, "Marcus's_barrier_eV": {"HSE06": 0.02, "DD-r²SCAN": 0.07, "HISS": 0.03, "r²SCAN": 0.02}, "emitted_light_eV": {"HSE06": 0.51, "DD-r²SCAN": 0.77, "HISS": 0.6, "r²SCAN": 0.42}, "its_width_at_0_K_eV": {"DD-r²SCAN": 0.5}, "absorbed_light_that_frees_the_carrier_eV": {"HSE06": 3.39, "DD-r²SCAN": 3.7, "HISS": 3.71, "r²SCAN": 3.03}, "doubts_on_the_cross_section": "A value over 1.7e-14 cm² passes what s-wave scattering allows at 300 K, so it only shows that the capture is very fast.", "direct_multiphonon_cross_section_at_300_K_cm²": {"HSE06": 2.1e-14, "DD-r²SCAN": 2e-15, "HISS": 1.1e-14, "r²SCAN": 3.5e-14}, "its_range_among_the_hybrids_in_decades": 1.0, "in_HSE06": {"coupling_eV_per_u½Å": 0.023, "coupling_taken_at": "Mn_Hf(0)", "Sommerfeld_factor_at_300_K": 9.0, "coefficient_at_300_K_cm³_per_s": 1.5e-07, "cross_section_cm²": {"150 K": 2.7e-14, "450 K": 2e-14}, "its_activation_energy_near_300_K_eV": 0.0}}, "agreement_between_methods": {"the_level_lies": {"in the gap's lower half": "HSE06, DD-r²SCAN, HISS and r²SCAN"}, "the_lower_barrier_on_the_curves_is": {"the hole's": "HSE06, DD-r²SCAN, HISS and r²SCAN"}, "the_electron's_capture_is": {"inverted": "HSE06, DD-r²SCAN, HISS and r²SCAN"}, "the_hole's_capture_is": {"inverted": "HSE06, DD-r²SCAN, HISS and r²SCAN"}, "range_of_λ_among_the_hybrids_as_percent_of_its_mean": 8}, "atoms_in_HSE06": {"orbital_that_takes_the_carrier": "By Löwdin's projections at x = 0.5 and one k-point, which can make like atoms differ, it has 44% on Mn1 (mostly d), 21% on O1 (mostly p) and 8% on O6 (mostly p), and 1% on the half of the atoms that is furthest from the defect.", "bonds_and_near_distances_that_change_most_Å_from_0_to_-1": ["O6–Mn1 2.064 → 2.443", "O1–Mn1 1.847 → 2.117", "O6–Hf1 2.372 → 2.145", "Zr1–O1 2.228 → 2.087", "Zr3–O5 2.412 → 2.297", "Zr2–O1 2.063 → 1.974"], "columns": "atom | place at x = 0, in Å from the defect's middle | move to x = 1, in Å | moments at x = 0 and 1, in μB | Bader charges likewise", "nearest_atoms": ["Mn1 | 0.00 0.00 0.00 | -0.14 -0.03 -0.02 | 2.95 3.75 | 2.06 1.89", "O2 | 1.48 -0.87 -0.80 | -0.05 0.01 -0.05 | -0.01 0.01 | -1.25 -1.32", "O3 | -1.04 -1.38 -0.83 | -0.07 -0.10 -0.01 | 0.02 0.02 | -1.26 -1.32", "O6 | 0.67 1.35 -1.41 | 0.23 0.23 -0.12 | 0.01 0.04 | -1.32 -1.37", "Zr1 | 2.11 0.08 2.37 | -0.05 0.00 -0.01 | 0.01 0.01 | 2.74 2.73", "Hf1 | 2.38 2.46 -0.19 | -0.01 -0.02 -0.03 | 0.00 0.01 | 2.78 2.78", "Zr2 | -0.58 -2.61 2.38 | 0.00 0.01 0.02 | 0.01 0.01 | 2.74 2.72", "Zr3 | -3.20 0.09 2.35 | 0.00 0.01 -0.01 | 0.00 0.00 | 2.74 2.73", "O7 | 1.47 -0.93 4.11 | 0.06 0.06 0.12 | 0.00 0.00 | -1.38 -1.38"]}, "curves_in_HSE06": {"columns": "x | Q in u½Å | the cell's energy in eV above its own minimum, of Mn_Hf(0) | of Mn_Hf(-1). Brackets mark a point that the curve leaves out, as one charge's electrons are changing their state there or before it, and a dash one that wasn't obtained.", "points": ["-1.08 | -3.11 | 2.636 | –", "-0.83 | -2.40 | 1.434 | –", "-0.58 | -1.68 | 0.634 | –", "-0.33 | -0.95 | 0.185 | (2.084)", "0.00 | 0.00 | 0.000 | 1.289", "0.25 | 0.72 | 0.084 | 0.688", "0.50 | 1.44 | 0.306 | 0.291", "0.75 | 2.16 | 0.625 | 0.070", "1.00 | 2.88 | 1.011 | 0.000", "1.35 | 3.89 | 1.617 | 0.127", "1.77 | 5.08 | (2.320) | 0.588", "2.20 | 6.32 | – | 1.393", "2.65 | 7.62 | – | 2.593"]}, "repeats": {"HSE06_in_96_sites_at_one_k_point": {"level_above_valence_band_eV": 1.81, "distance_u½Å": 2.98, "relaxation_energies_eV": [1.3, 1.58], "barriers_eV": {"hole": 0.08}, "sum_of_that_cell's_own_two_relaxation_energies_at_those_structures_eV": {"HSE06 in our DFT code": 2.225, "HSE06 in VASP 6.6.1, at 600 eV": 2.217}}}, "host_crystal": {"primitive_cell_Å": ["0.0000 5.0511 0.0000", "-0.0077 0.0000 5.0781", "5.2654 0.0000 -0.0080"], "supercell_matrix": [[-2, 1, -1], [1, -2, -1], [-1, -2, 1]], "nearest_image_Å": 12.5, "means_over_directions_in_r²SCAN": {"optical_permittivity": 4.88, "static_permittivity": 23.6, "mean_longitudinal_optical_phonon_meV": 83}, "masses_of_one_band_and_valley_in_HSE06": {"electron": {"density_of_states": 1.8, "harmonic_mean": 1.8}, "hole": {"density_of_states": 2.5, "harmonic_mean": 1.7}}}, "run_times": ["HSE06 relaxation and search for lower electronic states in our DFT code, 3 runs (144 atoms): 38 to 43 s each on one H200.", "HSE06 in our DFT code: both charges' relaxations, the points of both curves, and the searches for lower electronic states, 2 runs (96 to 144 atoms): 132 to 246 s each on one H200.", "HSE06 relaxation of the perfect supercell, and band edges in the primitive cell, in our DFT code, 2 runs (96 to 144 atoms): 12 to 24 s each on one H200.", "HSE06 electron–phonon couplings with the band edges in our DFT code (144 atoms): 161 s on one H200.", "DD-r²SCAN in our DFT code: both charges' relaxations, the points of both curves, and the searches for lower electronic states (144 atoms): 311 s on one H200.", "DD-r²SCAN relaxation of the perfect supercell, and band edges in the primitive cell, in our DFT code (144 atoms): 24 s on one H200.", "HISS in our DFT code: both charges' relaxations, the points of both curves, and the searches for lower electronic states (144 atoms): 308 s on one H200.", "HISS relaxation of the perfect supercell, and band edges in the primitive cell, in our DFT code (144 atoms): 34 s on one H200.", "r²SCAN in our DFT code: both charges' relaxations, the points of both curves, and the searches for lower electronic states (144 atoms): 767 s on 32 vCPUs (AMD EPYC).", "r²SCAN relaxation of the perfect supercell, and band edges in the primitive cell, in our DFT code (144 atoms): 17 s on 32 vCPUs (AMD EPYC)."]}